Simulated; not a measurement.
{"fragment": "CH3C(CH)CH", "formula": "C4H5", "face": "NiAl(110)", "about": "Part of a network of reactions for the thermal atomic layer deposition of NiAl on itself. The slab was cut from the crystal at rev-vdW-DF2's lattice (a = 2.881 Å), and is 6.2 Å thick, with its lowest 50% of atoms held and Al and Ni outermost. In rev-vdW-DF2 it had the lowest surface energy of 8 endings of 5 low-index faces that aren't polar, each in its smallest cell, at chemical potentials midway between those of the film's equilibria with its two neighbouring solids. In rev-vdW-DF2's tests of this slab with Cl, CO and an adatom, a finer k-mesh than the energies' moved an energy of adsorption by up to 0.02 eV (1.2%), a wider cell (where the site was the same) by 0.01 eV (1.1%), and more held layers by 0.04 eV (2.9%), where the percentages are of those energies' mean size.", "method": "Plane-wave PAW DFT. rev-vdW-DF2 made the structures and vibrations, from starts that learned potentials proposed, and r²SCAN+rVV10, optB88-vdW and RPBE are single points on those structures. optB88-vdW is close kin to rev-vdW-DF2, so their agreement shows little, and RPBE has no dispersion, so it binds large fragments too weakly. A star marks what is adsorbed. Each fragment is alone in its cell on a clean face, where a film that grows is crowded and rough. Energies are electronic, with no zero-point energy unless they say so. The slab is Al32Ni32, with its lowest 32 atoms held, in a cell of 0.94 nm² by 22.5 Å, with a dipole correction. Its k-mesh is 2×2 shifted for structures and 3×3 for energies, which are extrapolated from a Gaussian smearing of 0.2 eV. Each energy had a search for lower electronic states. rev-vdW-DF2's also tested for a magnet, and the other methods have spin only where it found one. Free molecules and solids were relaxed in rev-vdW-DF2 too, in cells and meshes of their own, and each method has one cutoff for them and the slab. Atoms count as bonded within 1.22 times the sum of their covalent radii plus 0.1 Å, and hollows of different stacking aren't told apart. Wavenumbers are with the slab held still, so by the reduced mass the stretch of a bond to one of its atoms is too low, by up to about half where that atom is much the lighter.", "search": "The learned potential PET-MAD relaxed 112 starts, which were made by docking it at random sites. It then tried 64 changes to the lowest. Another learned potential relaxed 144 more starts. DFT relaxed 4 of the proposed structures.", "known_errors": ["Against 9 binding energies of H, O and small molecules on Ru, Rh and Ir, derived from measurements, the mean absolute error was 0.33 eV (29% of the mean size) in rev-vdW-DF2, 0.49 (43%) in r²SCAN+rVV10, 0.33 (29%) in optB88-vdW and 0.29 (25%) in RPBE. In rev-vdW-DF2, all of them were too strong. RPBE's error is mostly that of NH₃ and two alkanes, which it binds too weakly or not at all. In rev-vdW-DF2, 7 differences between them of over 0.2 eV (0.61 on average) were 25% off, and 100% had the right sign. So rev-vdW-DF2 missed our pass mark (0.2 eV and 25%, with differences under 50% off and 85% right in sign). Trends between faces are barely tested. No measured case had a halogen, a precursor or a large ligand, or was on Mo or a compound.", "A random 75 early fragments were searched again, about three times as hard and from another seed. In rev-vdW-DF2 that found a state over 0.1 eV lower (3% of a mean formation energy) in 6 of them, by at most 0.8 eV. The larger ones among them had had about 50 to 65 starts on PET-MAD, where later ones have 112."], "first_starts_that_became_something_else_on_PET-MAD": {"cyclo[C(CH3)CHCH]*": 14}, "formation_energy_eV": {"reaction": "4 CH4(g) → CH3C(CH)CH* + 5.5 H2(g)", "rev-vdW-DF2": 4.13, "r²SCAN+rVV10": 4.42, "optB88-vdW": 4.11, "RPBE": 5.57, "range": "1.46 eV, 32% of their mean size (0.31 eV without RPBE)", "signs": "agree"}, "in_rev-vdW-DF2": {"bonded": "C to 1 Al and 1 Ni (×2); C to 1 Ni", "bonds_to_the_slab_Å": {"C1–Al(s)": [1.98], "C1–Ni(s)": [2.15], "C3–Ni(s)": [2.08], "C4–Al(s)": [1.98], "C4–Ni(s)": [2.16]}, "own_bonds_Å": {"C1–H2": 1.11, "C1–C3": 1.43, "C3–C4": 1.43, "C4–H5": 1.11, "C3–C6": 1.51, "C6–H7": 1.1, "C6–H8": 1.1, "C6–H9": 1.1}, "bader_charge_e": -1.62, "bader_charges_e": {"C1": -0.82, "H2": 0.01, "C3": -0.06, "C4": -0.83, "H5": 0.02, "C6": 0.02, "H7": 0.01, "H8": 0.01, "H9": 0.02}, "work_function_eV": {"clean": 4.89, "with_it": 4.34}, "d_band_centre_of_the_bonded_atoms_when_clean_eV": -1.53, "largest_move_of_a_slab_atom_Å": 0.28, "wavenumbers_cm-1": "106 115 139 248 277 282 323 521 575 597 765 773 867 981 999 1072 1117 1295 1318 1349 1427 1429 2900 2904 2932 2992 3016", "poses_and_their_eV_above_it_on_the_structures_mesh": [["C to 1 Al and 1 Ni (×2); C to 1 Ni", 0.0], ["C to 1 Al and 2 Ni; C to 1 Ni; C to 2 Al and 1 Ni", 0.16], ["C to 1 Al and 1 Ni; C to 1 Al; C to 2 Al and 1 Ni", 0.23]], "structure_Å": "C1 0.00 0.00 1.41; H2 -0.20 -0.93 1.98; C3 1.08 0.77 1.97; C4 1.44 2.03 1.41; H5 2.25 2.53 1.97; C6 1.80 0.26 3.19; H7 2.84 0.62 3.23; H8 1.80 -0.84 3.24; H9 1.29 0.63 4.10; Al(s) -1.28 0.67 0.06; Ni(s) 1.53 0.44 -0.04; Al(s) 0.37 3.02 0.06"}, "run_times": ["a search for a fragment's poses with the learned potential PET-MAD (73 atoms): 459 s on 16 vCPUs (AMD EPYC).", "relaxations with a learned potential, and not DFT (73 atoms): 24 s on one shared H100.", "rev-vdW-DF2 relaxation of a slab, 5 runs (64 to 73 atoms): 23 to 178 s each on 16 vCPUs (AMD EPYC).", "rev-vdW-DF2 single point on a slab, with a search for lower electronic states, 3 runs (64 to 73 atoms): 11 to 200 s each on 16 vCPUs (AMD EPYC).", "r²SCAN+rVV10 single point on a slab, with a search for lower electronic states, 2 runs (64 to 73 atoms): 71 to 119 s each on 16 vCPUs (AMD EPYC).", "optB88-vdW single point on a slab, with a search for lower electronic states, 2 runs (64 to 73 atoms): 18 to 45 s each on 16 vCPUs (AMD EPYC).", "RPBE single point on a slab, with a search for lower electronic states, 2 runs (64 to 73 atoms): 17 to 28 s each on 16 vCPUs (AMD EPYC).", "rev-vdW-DF2 force constants of an adsorbate by finite differences in the DFT code, 2 runs (73 atoms): 294 to 437 s each on 16 vCPUs (AMD EPYC)."]}